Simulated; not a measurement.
{"material": "amorphous As₂₃Sb₂₃Se₅₄", "nominal_atomic_percent": {"As": 23.0, "Sb": 23.0, "Se": 54.0}, "how_its_cells_were_made": "A learned potential (a NEP) cooled 6 melts of about 100 atoms (starting temperature 1200 K) at 0.7 K/ps, under 0.3 GPa, and another, PET-MAD, annealed them. VASP, in r²SCAN+rVV10 without spin, then relaxed each glass's atoms and volume at 0 K. The melts were cooled under a load, which was chosen to bring six trial glasses near their measured densities. So fast a quench leaves more disorder than a real glass has, and the composition may really crystallise or unmix.", "cell": "Number 4 of 6. One cell's values scatter about the glass's.", "atoms_in_the_cell": {"As": 23, "Sb": 23, "Se": 54}, "structure": {"method": "A learned potential's quench, last relaxed in r²SCAN+rVV10 by our DFT code.", "cubic_cell_side_angstrom": 14.418, "positions_angstrom": {"As": [[7.11, 8.26, 5.98], [5.01, 11.24, 2.46], [3.69, 10.69, 4.54], [0.9, 10.91, 7.5], [12.47, 1.29, 7.13], [10.73, 4.58, 7.13], [5.21, 6.75, 5.59], [11.63, 6.07, 13.37], [13.67, 10.8, 11.35], [5.08, 2.4, 11.8], [11.64, 9.93, 8.36], [12.54, 12.22, 5.63], [2.33, 6.6, 10.69], [2.81, 5.29, 12.76], [12.61, 5.8, 8.31], [3.34, 1.03, 8.95], [2.62, 3.12, 2.75], [13.04, 11.93, 8.03], [10.16, 13.99, 8.99], [6.45, 4.62, 6.25], [14.41, 7.35, 11.06], [7.18, 5.83, 3.24], [4.3, 1.79, 14.12]], "Sb": [[5.34, 8.49, 13.7], [8.34, 0.08, 12.49], [1.73, 12.57, 4.29], [5.83, 6.73, 9.37], [1.91, 4.93, 5.58], [9.26, 10.82, 7.25], [8.55, 9.44, 10.87], [8.02, 3.82, 0.62], [3.39, 12.68, 0.79], [12.23, 10.27, 0.34], [5.84, 11.77, 11.72], [11.65, 13.99, 14.42], [0.08, 14.33, 10.94], [9.2, 5.3, 10.64], [12.05, 7.12, 2.54], [4.01, 12.11, 7.83], [7.44, 12.36, 3.46], [0.67, 1.08, 0.34], [1.57, 9.43, 1.66], [5.98, 0.72, 5.58], [13.9, 8.46, 5.37], [13.68, 3.86, 9.94], [8.35, 1.52, 8.61]], "Se": [[2.35, 14.05, 7.22], [0.13, 2.21, 7.98], [8.55, 3.86, 3.2], [13.88, 5.89, 5.15], [5.38, 14.09, 8.98], [5.72, 4.27, 8.5], [3.22, 14.2, 2.97], [13.93, 5.56, 12.59], [3.26, 6.99, 14.38], [10.6, 0.36, 11.25], [5.71, 9.05, 1.82], [4.16, 7.58, 7.55], [5.49, 3.12, 1.22], [7.47, 2.53, 12.03], [0.63, 9.18, 12.47], [3.9, 10.59, 13.06], [1.01, 3.53, 1.0], [5.41, 14.02, 14.18], [13.35, 0.04, 5.26], [8.4, 1.56, 6.07], [11.45, 10.54, 12.26], [10.54, 4.09, 12.56], [11.4, 8.69, 6.28], [2.15, 11.13, 9.51], [11.18, 6.85, 9.96], [2.53, 8.71, 3.96], [0.19, 11.48, 2.49], [0.14, 12.5, 12.83], [14.31, 7.49, 1.28], [11.84, 4.99, 1.09], [7.83, 10.76, 13.08], [11.78, 3.02, 5.62], [8.03, 7.31, 8.06], [2.65, 0.08, 11.09], [6.7, 12.12, 5.86], [4.88, 3.16, 5.22], [8.44, 12.35, 9.3], [13.86, 1.82, 12.58], [6.9, 0.41, 3.14], [10.48, 3.09, 9.0], [10.2, 12.77, 5.83], [10.74, 12.06, 1.44], [9.32, 0.75, 0.37], [7.58, 6.43, 0.94], [2.89, 5.45, 3.21], [8.65, 7.4, 4.34], [1.2, 2.63, 4.68], [1.76, 4.62, 9.48], [6.11, 9.91, 9.88], [10.45, 8.58, 1.09], [8.34, 7.25, 12.24], [12.97, 0.82, 1.82], [0.58, 8.54, 7.71], [5.11, 4.79, 12.12]]}}, "density": {"method": "The volume that VASP's r²SCAN+rVV10 gave after the learned potential's quench.", "known_error": "It was about 4% under the measured density in 32 chalcogenide glasses and films.", "g_per_cm3": 4.87}, "thermal_conductivity": {"method": "Calculated by the harmonic theory of Allen and Feldman, in r²SCAN+rVV10 without spin, by our plane-wave PAW DFT code. That relaxed the cell's atoms again at its volume, to 0.003 eV/Å, and found its force constants by perturbation theory, at 300 eV and Γ. They were interpolated to 4×4×4 wavevectors, with the long-ranged forces of the Born charges. A mode's diffusivity sums its couplings to the others by the heat flux, and we gave that sum's delta function a Gaussian's standard deviation of 0.34 meV, which is four spacings of the lower half of the modes. The modes have Bose–Einstein statistics, and the structure is frozen at every temperature. Anharmonicity, the long free paths of sound waves, any electrons' heat and a film's interfaces are left out.", "known_error": "It usually reads low, and it failed its check on changes. For about 35 chalcogenide glasses and films at room temperature, it gave a median of about 0.75 of the measured value, and 0.6 to 1.15 for eight in ten. Most bulk selenides read about 0.7, as did Ge₂Sb₂Te₅, the best-measured film, while one laboratory's films and two Te-rich glasses mostly read high. It followed the changes among bulk Ge–Ga–Se glasses, but among like tellurides it did worse than assuming none. Other temperatures are unchecked, and many such glasses soften or crystallise below 600 K.", "at_300_k_w_per_m_k": 0.147, "along_x_y_and_z_at_300_k_w_per_m_k": [0.138, 0.164, 0.14], "by_temperature_w_per_m_k": {"100 K": 0.134, "150 K": 0.142, "200 K": 0.145, "250 K": 0.146, "300 K": 0.147, "400 K": 0.148, "500 K": 0.149, "600 K": 0.149}}, "dielectric_response": {"method": "Perturbation theory in r²SCAN+rVV10 by our DFT code, on one shifted k-point, with the ions' part from the harmonic modes at Γ. One soft mode can dominate that part in a cell.", "known_error": "These weren't checked against measurements, and defect levels in a quenched cell's gap can inflate them. In 99 chalcogenide cells the electronic constant was a median 6% above that of a method in VASP, and the static one 9%. In this cell, the program warned that the k-points may be too few for this response.", "electronic_dielectric_constant": 9.44, "static_dielectric_constant": 15.0, "mean_born_charges_e": {"As": 1.03, "Sb": 2.69, "Se": -1.59}}, "run_times": ["r²SCAN+rVV10 relaxation, perturbation theory with a field and Allen–Feldman sums in our DFT code (100 atoms): 990 s on 16 vCPUs (AMD EPYC)."]}